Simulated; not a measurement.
{"reaction": "[Au(C₂H₃O₂)(H₂O)] + C₂H₃O₂⁻ ⇌ [Au(C₂H₃O₂)₂]⁻ + H₂O", "what": "Binding of C₂H₃O₂⁻, to give Au(I) with 2 × acetate, at a net charge of −1", "ligand": {"name": "acetate", "as_a_neutral_molecule": "C₂H₄O₂", "SMILES_without_its_movable_protons,_and_with_its_donors_numbered": "[O-:1]C(C)=[O:2]"}, "about": "An equilibrium in water at 25 °C and infinite dilution, of the sort that decides what wet etches, cleans and polishes dissolve and keep in solution. A complex here has one central atom, and is given in its lowest form found, with whatever number of bound waters that has. Ions and ligands are crossed to fill series, so many of these species would really precipitate, polymerise or react further, or form too slowly to be seen, and none of that is considered.", "series": ["Binding of C₂H₃O₂⁻, to give M(I) with 2 × acetate, at a net charge of −1", "Binding of L, with a charge of −1, to give Au(I) with 2 × L, at a net charge of −1", "Binding of C₂H₃O₂⁻, to give Au(I) with n × acetate, at a net charge of +1 − n"], "method": {"solvent": "There are two models of the water, both inside a continuum. The fuller one gives each solute 12 explicit outer waters, beyond any that are bound to its centre. The other has no outer waters. The continuum has no hydrogen bonds, and hydrates small or highly charged ions too weakly, so without outer waters a reaction that neutralises charge is often too favourable by many powers of ten.", "structures": "The learned potential OrbMol-v2, with a cheap continuum and corrections from DFT, searched the number of bound waters, the donors, the protons' places, the shape and the conformation. The lowest forms were then relaxed in B3LYP-D4 by PySCF, in C-PCM water with SMD's radii, with def2-SVP on H to F, def2-TZVP on heavier atoms (less the main groups' f functions), and diffuse functions on N, chalcogens and halogens. They were ranked by their free energy in ωB97M-V, the main method, less 8 kJ/mol for each bound water, which is our estimate of its gain from outer waters. The lowest was given outer waters, as were any close second and any likely form with one or two more bound waters, which may last only among outer ones. The lowest of those was then taken, by that method and the potential's vibrations, or by DFT's own where those were in doubt. It's used in every method. The model with no outer waters uses the form from which that cluster was begun, which needn't be its own lowest. Except under its clusters, a species is described below as it is with no outer waters.", "outer_waters": "The learned potential searched about 250 arrangements of the outer waters on that form, and B3LYP-D4 relaxed the whole of the likeliest cluster in which the solute keeps its protons and ligands. Its vibrations are from one-sided differences of DFT's forces, less the potential's estimate of their anharmonic error. A solute X has the chemical potential of X(H₂O)₁₂, less that of (H₂O)₁₂ at a twelfth of the liquid's concentration. One minimum so stands for the liquid's many arrangements. Bound waters may come off as it relaxes, which leaves more than 12 outer ones, and those further ones are subtracted at water's own chemical potential. The solute's conformation isn't searched again among the waters, so it may keep an inner hydrogen bond that they would really open. A free ligand, or an ion with only water's ligands, usually has the mean of two or three independent searches. Any CCSD(T) value with outer waters is ωB97M-V's, plus what CCSD(T) changes in the reaction without them, in which each proton is for this counted as H₃O⁺ less H₂O. There is none if a species has another form among the waters.", "free_energies": "All methods share the terms for nuclear motion: a rigid rotor with B3LYP-D4's unscaled harmonic vibrations, from differences of its forces, with Grimme's free-rotor entropy for modes under about 100 cm⁻¹. Small imaginary wavenumbers, which waters' nearly free turns often give, count as real. The terms include the spin's multiplicity and the symmetry number, which for a complex and its clusters is that of its donors on the nearest ideal polyhedron, halved if it's chiral and its ligand isn't. A linear complex has the whole molecule's, if that is larger. Other forms, conformers and orbital degeneracy aren't counted. Solutes are at 1 mol/L, and water is the pure liquid.", "energies": "Final energies are single points by PySCF, in the def2-TZVPD basis with density fitting, in SMD's continuum of water at 25 °C, with SMD18's radii for Br and I and at least 2 Å for each metal. Elements past Kr have def2's scalar-relativistic core potentials, and there is no other relativity, no spin–orbit coupling and no counterpoise correction. The second continuum is C-PCM, with 1.2 times the van der Waals radii (1.32 Å for H, and at least 2.4 Å for metals) and no surface tensions. The values in a vacuum are on the same structures. There most ions with two or more negative charges don't bind their last electrons, which only the basis holds in. CCSD(T) is a composite estimate of its basis limit in a vacuum, with ωB97M-V's solvation energy added: Hartree–Fock in quadruple zeta, MP2's correlation extrapolated from triple and quadruple zeta (both by PySCF), and Psi4's DLPNO-CCSD(T) less its local MP2 in triple zeta, with its normal cut-offs, but for a tight one on pairs and looser ones on triples. The bases are jun-cc-pV(n+d)Z for H, B to F and Al to Cl, cc-pwCVnZ for the d block, and aug-cc-pwCVnZ less its highest diffuse shell for the heavier p block, with core potentials from Cu on. The d block's outer cores and the heavier p block's d shells are correlated, and other cores are frozen. On 14 small reactions of ours, the local approximation was 0.014 eV (0.6% of their mean size) from canonical CCSD(T) on average, and at most 0.04 eV (3%), and bound every complex a little too weakly.", "water": "With outer waters, a water molecule's chemical potential is the step from (H₂O)₁₂ to (H₂O)₁₃, by the means of about 16 searches of each. Without them, it's that of one molecule in the continuum, at 55.34 mol/L.", "properties": "Charges, spins and Wiberg's bond orders are of ωB97M-V's orbitals in SMD, in intrinsic atomic orbitals that are built on the free atoms' Hartree–Fock orbitals. The frontier levels are that calculation's too, where the lowest empty one is often a diffuse state, and the dipole is about the centre of mass.", "tests": "Of 464 species that were searched again with twice the starts, 13 came out over 14 kJ/mol lower with outer waters, which is 2.5 powers of ten in a constant, and 13 as much higher. The largest fall was 25 kJ/mol. Of 925 searches of outer waters on ions that had several, 1 ended over 25 kJ/mol above their middle one, or the lower of two. Such a stray is left out, but wouldn't be noticed in a complex with a ligand, which nearly always has only one. In 189 reactions with no outer waters, ωB97M-V/def2-QZVPPD was 2.9 kJ/mol from the main method on average (4.2% of their free energies' mean size). In 189 reactions with no outer waters, ωB97M-V by Psi4 was 0.9 kJ/mol from the main method on average (1.3% of their free energies' mean size).", "runs": "The runs below include those on rival forms, whose warnings needn't apply to the forms that are used."}, "results": [{"model": "with 12 outer waters", "equation": "[Au(C₂H₃O₂)(H₂O)] + C₂H₃O₂⁻ ⇌ [Au(C₂H₃O₂)₂]⁻ + H₂O", "known_error": "Against 553 binding constants that were measured, or follow from measured constants, ωB97M-V's values with 12 outer waters were 2.5 powers of ten off on average (50% of their mean size), with a mean error of +1.8. The other methods' average misses were: PBE0-D3(BJ) 3.3, r²SCAN-D4 2.9, CCSD(T) 2.5 (on 131). Between like-charged cases that differ only in the ion or the ligand, the 2741 changes were off by 67% of their measured mean size, and 92% of the 1754 of a power of ten or more had the right sign. Within one oxidation state, the 2708 changes were off by 67% of their measured mean size, and 92% of the 1736 of a power of ten or more had the right sign. The check of ωB97M-V, whose marks were 2 powers of ten, 50% and 85%, was missed. For the 270 with a ligand that we class, like this one, as binding by one donor, the mean error was +0.3, with a standard deviation of 1.9. For the 16 with this case's charges, the mean error was −0.1, with a standard deviation of 2.0. For the 17 with this ligand, the mean error was +0.6, with a standard deviation of 1.3. Too few have this ion to give an error for those.", "scatter": "Independent searches of one solute's outer waters scatter by about 6 kJ/mol, which here is a standard deviation of about 1.5 in the value.", "log₁₀ K of binding": {"ωB97M-V": 1.6, "PBE0-D3(BJ)": 1.4, "r²SCAN-D4": 0.9, "CCSD(T)": 2.4}, "agreement": "The 4 methods agree in sign, and span 1.5, or 94% of ωB97M-V's value. They share the structures and the model of the water, whose errors aren't in that spread."}, {"model": "with no outer waters", "equation": "[Au(C₂H₃O₂)(H₂O)] + C₂H₃O₂⁻ ⇌ [Au(C₂H₃O₂)₂]⁻ + H₂O", "known_error": "Against 553 binding constants that were measured, or follow from measured constants, ωB97M-V's values with no outer waters were 9.3 powers of ten off on average (185% of their mean size), with a mean error of +9.3. The other methods' average misses were: PBE0-D3(BJ) 10.0, r²SCAN-D4 10.1, LC-ωPBE-D3(BJ) 10.4, CCSD(T) 9.1 (on 188). Between like-charged cases that differ only in the ion or the ligand, the 2741 changes were off by 121% of their measured mean size, and 93% of the 1754 of a power of ten or more had the right sign. Within one oxidation state, the 2708 changes were off by 120% of their measured mean size, and 93% of the 1736 of a power of ten or more had the right sign. The check of ωB97M-V, whose marks were 2 powers of ten, 50% and 85%, was missed. For the 270 with a ligand that we class, like this one, as binding by one donor, the mean error was +6.9, with a standard deviation of 5.1. For the 16 with this case's charges, the mean error was +8.7, with a standard deviation of 4.2. For the 17 with this ligand, the mean error was +5.8, with a standard deviation of 2.4. Too few have this ion to give an error for those.", "log₁₀ K of binding": {"ωB97M-V": 7.3, "PBE0-D3(BJ)": 7.8, "r²SCAN-D4": 8.7, "LC-ωPBE-D3(BJ)": 7.4, "CCSD(T)": 8.0}, "agreement": "The 5 methods agree in sign, and span 1.4, or 19% of ωB97M-V's value. They share the structures and the model of the water, whose errors aren't in that spread.", "in_another_continuum": {"ωB97M-V in C-PCM": 10.5}}], "free_energy's_parts_kJ_per_mol": {"ωB97M-V energy in a vacuum": -196.2, "ωB97M-V SMD solvation": 138.8, "B3LYP-D4 nuclear motion, with spin and symmetry": 15.7, "total with no outer waters": -41.6, "ωB97M-V change to the model with outer waters": 32.4, "total with 12 outer waters": -9.2}, "species": [{"species": "[Au(C₂H₃O₂)(H₂O)]", "spin": "singlet", "coordination_number": 2, "shape": "linear", "opposite_each_other": ["H₂O and carboxyl O of C₂H₃O₂"], "bonds_to_the_centre": [{"donor": "carboxyl O of C₂H₃O₂", "B3LYP-D4_lengths_Å": [2.025], "ωB97M-V_bond_orders": [0.4]}, {"donor": "H₂O", "B3LYP-D4_lengths_Å": [2.089], "ωB97M-V_bond_orders": [0.28]}], "ωB97M-V_charges_e": {"Au": 0.54, "C₂H₃O₂": -0.72, "H₂O": 0.18}, "most_positive_proton": {"on": "O", "ωB97M-V_charge_e": 0.453, "B3LYP-D4_bond_length_Å": 0.974}, "ωB97M-V_levels_eV": {"highest filled": -9.618, "lowest empty": 0.65}, "ωB97M-V_dipole_D": 9.96, "ωB97M-V_SMD_solvation_energy_kJ_per_mol": -101.1, "CCSD_T1_diagnostic": 0.016, "B3LYP-D4_zero_point_energy_kJ_per_mol": 198.3, "symmetry_number": 1, "searched": {"relaxations by the learned potential": 176, "constitutions ranked by DFT": 8, "forms that DFT began to relax": 8}, "its_clusters_with_outer_waters": [{"hydrogen_bonds_given_to_the_outer_waters": 2, "hydrogen_bonds_taken_from_them": 4, "ωB97M-V_charge_on_them_e": 0.02, "B3LYP-D4_bonds_to_the_centre_Å": {"carboxyl O of C₂H₃O₂": [2.038], "H₂O": [2.058]}, "ωB97M-V_chemical_potential_less_that_with_no_outer_waters_kJ_per_mol": -17.6}]}, {"species": "C₂H₃O₂⁻", "spin": "singlet", "ωB97M-V_most_negative_donor's_charge_e": -0.8, "ωB97M-V_levels_eV": {"highest filled": -9.431, "lowest empty": 1.207}, "ωB97M-V_dipole_D": 5.56, "ωB97M-V_SMD_solvation_energy_kJ_per_mol": -301.2, "CCSD_T1_diagnostic": 0.0168, "B3LYP-D4_zero_point_energy_kJ_per_mol": 126.5, "symmetry_number": 1, "searched": {"relaxations by the learned potential": 132, "constitutions ranked by DFT": 1, "forms that DFT began to relax": 1}, "its_clusters_with_outer_waters": [{"hydrogen_bonds_given_to_the_outer_waters": 0, "hydrogen_bonds_taken_from_them": 5, "ωB97M-V_charge_on_them_e": -0.38, "ωB97M-V_chemical_potential_less_that_with_no_outer_waters_kJ_per_mol": -10.3}, {"hydrogen_bonds_given_to_the_outer_waters": 0, "hydrogen_bonds_taken_from_them": 6, "ωB97M-V_charge_on_them_e": -0.39, "ωB97M-V_chemical_potential_less_that_with_no_outer_waters_kJ_per_mol": -15.6}, {"hydrogen_bonds_given_to_the_outer_waters": 0, "hydrogen_bonds_taken_from_them": 5, "ωB97M-V_charge_on_them_e": -0.39, "ωB97M-V_chemical_potential_less_that_with_no_outer_waters_kJ_per_mol": -14.6}]}, {"species": "[Au(C₂H₃O₂)₂]⁻", "spin": "singlet", "coordination_number": 2, "shape": "linear", "bonds_to_the_centre": [{"donor": "carboxyl O of C₂H₃O₂", "B3LYP-D4_lengths_Å": [2.04, 2.04], "ωB97M-V_bond_orders": [0.35, 0.35]}], "ωB97M-V_charges_e": {"Au": 0.49, "C₂H₃O₂, on average": -0.74}, "ωB97M-V_levels_eV": {"highest filled": -9.232, "lowest empty": 1.031}, "ωB97M-V_dipole_D": 0.22, "ωB97M-V_SMD_solvation_energy_kJ_per_mol": -232.7, "CCSD_T1_diagnostic": 0.0164, "B3LYP-D4_zero_point_energy_kJ_per_mol": 263.4, "symmetry_number": 2, "searched": {"relaxations by the learned potential": 220, "constitutions ranked by DFT": 5, "forms that DFT began to relax": 9}, "B3LYP-D4_harmonic_wavenumbers_cm⁻¹": "8i 20 31 46 51 107 122 176 204 260 295 529 540 611 614 683 701 942 949 1022 1023 1042 1043 1324 1330 1381 1384 1409 1410 1432 1432 1615 1625 3044 3044 3128 3128 3164 3164", "B3LYP-D4_atoms_Å": "Au 0.000 0.000 0.000; O 0.252 1.639 -1.189; C -0.343 2.767 -0.935; C 0.002 3.877 -1.905; O -1.110 2.953 0.020; H 1.020 4.236 -1.680; H 0.003 3.503 -2.939; H -0.699 4.715 -1.804; O 1.214 -2.911 0.058; C 0.388 -2.750 0.968; C 0.027 -3.870 1.919; O -0.258 -1.642 1.182; H 0.781 -4.667 1.884; H -0.083 -3.493 2.946; H -0.946 -4.289 1.611", "its_clusters_with_outer_waters": [{"hydrogen_bonds_given_to_the_outer_waters": 0, "hydrogen_bonds_taken_from_them": 6, "ωB97M-V_charge_on_them_e": -0.31, "B3LYP-D4_bonds_to_the_centre_Å": {"carboxyl O of C₂H₃O₂": [2.04, 2.048]}, "ωB97M-V_chemical_potential_less_that_with_no_outer_waters_kJ_per_mol": -7.8}], "the_first_cluster's_B3LYP-D4_atoms_Å": "Au 0.000 0.000 0.000; O -0.471 1.440 -1.366; C -1.198 2.477 -1.068; C -1.512 3.373 -2.241; O -1.628 2.714 0.071; H -0.631 3.495 -2.887; H -2.301 2.888 -2.840; H -1.877 4.350 -1.899; O 0.608 -3.049 -0.201; C 0.672 -2.679 0.989; C 0.951 -3.671 2.086; O 0.475 -1.456 1.360; H 1.802 -4.306 1.803; H 1.143 -3.176 3.046; H 0.069 -4.323 2.184; O -1.775 -6.615 -1.044; H -2.020 -6.024 -1.803; H -1.837 -7.517 -1.393; O 0.834 -5.670 -0.984; H -0.077 -6.048 -0.931; H 0.752 -4.749 -0.635; O -2.154 -2.865 -1.025; H -2.546 -1.962 -1.130; H -1.198 -2.740 -0.872; O -3.424 -0.454 -1.227; H -3.394 -0.054 -0.319; H -4.361 -0.643 -1.388; O 0.515 -4.668 -3.621; H 0.713 -3.718 -3.433; H 0.725 -5.113 -2.770; O -2.214 -4.761 -3.017; H -1.283 -4.725 -3.343; H -2.263 -4.017 -2.371; O 1.086 -2.077 -2.824; H 0.454 -1.380 -3.114; H 0.895 -2.228 -1.876; O -2.930 -3.514 1.597; H -2.678 -3.323 0.666; H -2.612 -2.733 2.094; O -3.211 0.709 1.242; H -2.719 0.099 1.836; H -2.563 1.394 0.969; O -1.890 -1.173 2.850; H -0.966 -1.246 2.534; H -1.833 -1.068 3.812; O 2.536 -7.049 0.676; H 2.051 -7.195 1.501; H 1.902 -6.556 0.098; O -0.659 -0.068 -3.666; H -0.609 0.575 -2.922; H -0.287 0.400 -4.428"}], "run_times": ["a search by a learned potential (OrbMol-v2, with a cheap continuum), with single points and forces by B3LYP-D4 in C-PCM water in PySCF (14 atoms): 194 s on 8 vCPUs (Intel Xeon).", "relaxation of the likeliest forms by B3LYP-D4 in C-PCM water, in PySCF, 3 runs (11 to 18 atoms): 65 to 784 s each on 8 vCPUs (AMD EPYC, Intel Xeon).", "a search by a learned potential (OrbMol-v2, with a cheap continuum), with single points by B3LYP-D4 in C-PCM water in PySCF, 2 runs (3 to 7 atoms): 18 to 34 s each on 8 vCPUs (AMD EPYC, Intel Xeon).", "relaxation of the likeliest forms by B3LYP-D4 in C-PCM water, in PySCF, 2 runs (3 to 7 atoms): 17 to 29 s each on 4 vCPUs (AMD EPYC).", "vibrations by B3LYP-D4 in C-PCM water, in PySCF, 3 runs (3 to 11 atoms): 5 to 181 s each on 4 vCPUs (AMD EPYC).", "def2-TZVPD single points in PySCF, in four functionals in SMD water, and in ωB97M-V also in C-PCM and a vacuum, 7 runs (3 to 15 atoms): 11 to 389 s each on 4 vCPUs (AMD EPYC).", "a search for forms with more bound waters by a learned potential (OrbMol-v2, with a cheap continuum), with single points by B3LYP-D4 in C-PCM water in PySCF, 2 runs (14 to 18 atoms): 31 to 51 s each on 8 vCPUs (AMD EPYC, Intel Xeon).", "a search of outer waters by a learned potential (OrbMol-v2, with a cheap continuum), 5 runs (43 to 51 atoms): 577 to 858 s each on 32 vCPUs (AMD EPYC).", "relaxation with outer waters by B3LYP-D4 in C-PCM water, in PySCF, 5 runs (43 to 51 atoms): 378 to 845 s each on 16 vCPUs (AMD EPYC, Intel Xeon).", "vibrations with outer waters by B3LYP-D4 in C-PCM water, in PySCF, 7 runs (43 to 51 atoms): 960 to 1,905 s each on 32 vCPUs (AMD EPYC, Intel Xeon).", "def2-TZVPD single points in PySCF, in three functionals in SMD water, 2 runs (47 to 51 atoms): 602 to 1,210 s each on 16 vCPUs (AMD EPYC).", "def2-TZVPD single points in PySCF, in three functionals in SMD water, 3 runs (43 atoms): 897 to 1,159 s each on 8 vCPUs (AMD EPYC).", "a search by a learned potential (OrbMol-v2, with a cheap continuum), with single points and forces by B3LYP-D4 in C-PCM water in PySCF (21 atoms): 249 s on 16 vCPUs (AMD EPYC).", "vibrations by B3LYP-D4 in C-PCM water, in PySCF (15 atoms): 167 s on 16 vCPUs (AMD EPYC)."]}